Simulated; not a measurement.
{"what": "Modifying a surface, as before an etch: added HBr, on a rearranged form of bare monoclinic HfO₂(001)", "coverage": "3 HBr molecules in the cell, which is 2.8 per nm², or 3/4 for each (1×1) cell of the unreconstructed face", "series": "The coverage changes, through 1, 3, 6, 9 and 12 in the cell.", "method": "Plane-wave PAW DFT in our DFT code, with a smooth cutoff centred on 570 eV, a Γ-centred 2×2 mesh, a dipole correction, and Gaussian smearing of 0.02 eV, extrapolated to zero. Slabs and gases were relaxed in r²SCAN+rVV10. RPBE, rev-vdW-DF2 and HSE06 are single points on the r²SCAN+rVV10 structures and lattice, and of those only rev-vdW-DF2 has dispersion. The cell keeps the untreated lattice, so a modified layer can be strained. Energies have no zero-point, thermal or spin–orbit terms, and none is a barrier. Each slab's energy had a search for lower electronic states, spin-polarised ones included (a lighter one in HSE06). Each gas is the lowest of a few shapes, in each functional's own lowest spin, which needn't be the measured ground state.", "starting_surface": "Hf₃₂O₆₄, over 105.5 Å². The slab was cut from the bulk crystal, with 4 trilayers, of which the lowest is held. Its back is bare and relaxed. All that, and any count in its name, describes the surface as it was first made. A further search with nothing added, on learned potentials and then in DFT, found a rearranged form, which is the start here. Its energy against the first, in eV a cell, is -0.35 in r²SCAN+rVV10, -0.07 in RPBE and -0.15 in rev-vdW-DF2. Back bonds broken: 2 Hf–O. New ones: 2 Hf–O. A real surface needn't have this form.", "search": "Basin hopping with short anneals, on the learned potentials PET-MAD-XS and PET-MAD-S (1.6), which have no spin, tried 5,639 structures, with the added atoms on the surface, in its bonds and beneath it. The lowest from a search that began on the surface as it was first made was a start and a candidate too. The lowest structures on like materials and with other added elements were also tried here, first on a learned potential. The structure shown was missed by this coverage's own search, and made from the lowest on a material with other elements of the same groups. The surface's own atoms could move, but none was added or lost. A structure didn't count if a molecule had come off (but for a hydride that hydrogen bonds hold), if two like added atoms had bonded, if one lay among the held atoms, or if it stood over 6 Å above the starting top. DFT calculated 19 of them and relaxed 17, with PET-MAD-S choosing the optimiser's steps. The lowest in this cell needn't be the real surface's form, nor one that it can reach.", "known_errors": "This surface's values haven't been checked against measurements. On elemental metals, r²SCAN+rVV10 overbound 14 measured adatoms by a mean 12% of their bonds (0.41 eV), and RPBE erred by 5%. Against nine measured enthalpies of reactions among main-group gases, the bare electronic energies were off by a mean 2% (0.16 eV) in r²SCAN+rVV10, 8% in RPBE, 5% in rev-vdW-DF2 and 2% in HSE06. Against four of tungsten's fluorides, which also lack spin–orbit coupling, r²SCAN+rVV10 overbound by a mean 7% (0.9 eV). Removal energies haven't been checked against measurements, and aren't etch rates. They can jump by several eV between coverages, with how well the hole heals. Of about 1,600 whose remaining atoms another calculation also reached, a fifth were over 10% lower with the rest in its lowest known form. RPBE's removal energies can be far below the others'. In one test each on Si, TiN and HfO₂, relaxing the slabs in RPBE at its own volume raised them by 1, 5 and 19% (up to 0.65 eV), which closed under a fifth of that difference. A second search, twice as hard and from another seed, ended over 0.05 eV a cell above or below the first in 3 of 78 plain overlayers, and in 33 of 76 rebuilt layers. Those 33 differed by a median 3% of the mean reaction energy (0.04 eV), and four by over 10%. On the same structures and one k-point, VASP differed from our DFT code by a mean 0.7% in both 173 reaction energies (0.01 eV) and 100 removal energies (0.03 eV). Lower structures can still have been missed. A rebuilt layer's shift of levels depends on the structure that its search ended in, which all the methods share. In 76 such layers a second search moved it by a mean 22% (0.24 eV) in r²SCAN+rVV10, and by up to 2 eV, with a change of sign. It moved 78 plain overlayers' shifts by a mean 4%, and seven of those by 0.05 to 0.5 eV.", "lowest_structure_in_r²SCAN+rVV10": "Back bonds broken in the cell: 1. Added atoms that lie beneath a neighbour, other than H on N, O or a halogen: 0. Still whole: 0 of the 3 HBr. New bonds among the surface's own atoms: 1 Hf–O.", "reaction_energies_eV (negative is downhill)": [{"reaction": "HBr(g) → HBr(surface, split or whole)", "mean_from_the_starting_surface": {"r²SCAN+rVV10": -2.21, "RPBE": -1.2, "rev-vdW-DF2": -1.92, "HSE06": -1.81}, "methods_on_its_sign": "they agree", "mean_from_1_to_3_in_the_cell": {"r²SCAN+rVV10": -1.84, "RPBE": -0.85, "rev-vdW-DF2": -1.56, "HSE06": -1.45}}], "taking_off_an_atom": {"about": "The energy to take one atom of the surface into the gas, alone or with ligands from within 5 Å. PET-MAD-S ranked up to 12 unlike atoms that have enough within that reach, mostly with only their own and the nearest others, and DFT relaxed what the easiest of those left behind. That had no further search, so each value is an upper bound on its reaction's energy in this cell. A lone atom was taken from a modified site. Bonds and moves are net changes, since a like atom can drop into the hole. Only these products were tried.", "from_this_surface": [{"leaves_as": "H₂O(g)", "its_unpaired_electrons_in_r²SCAN+rVV10": 0, "energy_eV": {"r²SCAN+rVV10": 1.75, "RPBE": 0.75, "rev-vdW-DF2": 1.51, "HSE06": 1.36}, "methods_on_the_sign": "they agree", "bonds_cut": {"Hf–O": 2, "O–H": 1}, "net_bonds_gained_by_the_rest": {"Hf–Br": -1}, "its_ligands": "It had 1 of its 2 ligands, and took 1 from other atoms.", "atoms_tried": 12, "largest_move_of_the_rest_Å": 3.54}]}, "the_modified_layer": {"about": "All in r²SCAN+rVV10, as means over each group. For the surface's own atoms, two numbers are the values before and after the modification. Bonds are judged by distance. A back bond joins two of the starting surface's atoms, other than H and terminal groups, and counts as broken once it's 25% longer or another atom has gone into it. ICOHP (more negative for a stronger covalent bond, and not a bond energy) and the bond order ICOBI come from our DFT code's own, still provisional projection, and compare only between bonds of the same elements. Bader's charges are left out where their basins are in doubt. Löwdin's depend on the projection, and show only trends.", "added_atoms": [{"atoms": "2 Br, bonded to 2 Hf", "height_over_those_Å": 1.95, "Bader_charge_e": -0.65, "Löwdin_charge_e": -0.28, "Br–Hf": {"length_Å": 2.785, "range_Å": [2.72, 2.82], "ICOHP_eV": -2.87, "ICOBI": 0.48}}, {"atoms": "1 Br, bonded to 1 Hf", "height_over_those_Å": 2.16, "Bader_charge_e": -0.65, "Löwdin_charge_e": -0.34, "Br–Hf": {"length_Å": 2.623, "ICOHP_eV": -4.07, "ICOBI": 0.71}}, {"atoms": "3 H, bonded to 1 O", "height_over_those_Å": 0.58, "Bader_charge_e": 0.62, "Löwdin_charge_e": 0.39, "H–O": {"length_Å": 0.977, "ICOHP_eV": -9.11, "ICOBI": 0.73}}], "lowest_and_highest_added_atom_over_the_starting_top_Å": [0.05, 1.36], "mean_distance_to_the_nearest_like_added_atom_Å": {"H": 3.65, "Br": 3.67}, "the_surface's_atoms": [{"atoms": "5 Hf, bonded to 1 Br of the added atoms", "rise_Å": 0.04, "Bader_charge_e": [2.65, 2.65], "change_of_Löwdin_charge_e": -0.05, "back_bonds_an_atom": {"before": 5.4, "kept": 5.2, "broken": 0.2}, "kept_back_bonds": {"to": "O", "length_Å": [2.086, 2.113], "ICOHP_eV": [-5.29, -4.95], "ICOBI": [0.669, 0.621]}}, {"atoms": "3 O, bonded to 1 H of the added atoms", "rise_Å": 0.14, "Bader_charge_e": [-1.28, -1.32], "change_of_Löwdin_charge_e": -0.02, "back_bonds_an_atom": {"before": 2.0, "kept": 2.0}, "kept_back_bonds": {"to": "Hf", "length_Å": [1.975, 2.134], "ICOHP_eV": [-6.96, -4.54], "ICOBI": [0.925, 0.545]}}], "broken_back_bonds_in_the_cell": 1}, "levels_eV": {"about": "The edges are the highest filled and lowest empty levels on the mesh, from the vacuum over the top face. The whole slab's are often states of its untreated back, so the upper half's take only levels with a third or more of their weight above about the starting slab's middle, and can jump by 1 eV or more as a level crosses that share. They are a thin slab's, which may be surface states, and aren't the bulk's ionisation energy or electron affinity.", "edges": {"r²SCAN+rVV10": {"before": {"whole_slab": [-7.71, -3.46], "upper_half": [-8.09, -3.24]}, "after": {"whole_slab": [-7.3, -3.45], "upper_half": [-7.3, -3.11]}}, "HSE06": {"before": {"whole_slab": [-8.45, -3.1], "upper_half": [-8.83, -2.92]}, "after": {"whole_slab": [-7.81, -3.09], "upper_half": [-7.81, -2.71]}}}, "rise_of_the_vacuum_level_over_the_held_atoms'_potential": {"r²SCAN+rVV10": -0.01, "RPBE": 0.02, "rev-vdW-DF2": -0.05, "HSE06": -0.01}}, "other_structures": {"others_that_r²SCAN+rVV10_relaxed_to_within_0.01_to_0.2_eV_a_cell": 4, "some_with_other_sites_or_bonds (which needn't be the next lowest)": [{"r²SCAN+rVV10_energy_above_this_one_eV_a_cell": 0.12, "added_atoms": "3 H bonded to 1 O; 2 Br bonded to 2 Hf; 1 Br bonded to 1 Hf. Broken bonds of the surface's own: 0."}, {"r²SCAN+rVV10_energy_above_this_one_eV_a_cell": 0.16, "added_atoms": "3 H bonded to 1 O; 2 Br bonded to 2 Hf; 1 Br bonded to 1 Hf. Broken bonds of the surface's own: 2. New ones: 2."}]}, "structure": {"about": "Relaxed in r²SCAN+rVV10, in Cartesian Å, and without its 56 deepest atoms.", "cell": [[10.179, 0.0, 0.0], [0.0, 10.368, 0.0], [0.0, 0.0, 29.0]], "added": ["Br 0.03 5.76 13.39", "H 8.28 3.52 13.04", "Br 0.27 1.88 13.03", "Br 3.17 7.26 12.70", "H 1.74 4.56 12.62", "H 6.79 0.42 12.07"], "others": ["O 8.11 3.78 12.13", "O 7.52 6.83 12.00", "O 7.49 1.11 11.95", "O 2.34 4.21 11.93", "O 3.08 1.19 11.87", "O 5.68 9.44 11.76", "O 0.33 9.25 11.65", "O 5.46 4.08 11.53", "Hf 8.74 5.57 11.23", "Hf 9.22 0.28 11.09", "Hf 3.98 5.19 11.02", "Hf 1.95 2.44 10.83", "Hf 4.23 0.06 10.83", "Hf 6.62 8.02 10.73", "Hf 1.45 7.98 10.73", "Hf 6.82 2.85 10.72", "O 0.01 6.68 10.29", "O 5.11 6.74 10.29", "O 5.37 1.51 10.15", "O 0.34 1.37 10.11", "O 8.21 9.20 9.93", "O 3.09 9.02 9.84", "O 8.29 4.08 9.73", "O 3.34 3.75 9.71", "O 2.74 6.36 9.47", "O 8.05 1.38 9.38", "O 7.78 6.57 9.36", "O 2.93 1.22 9.28", "O 0.86 3.64 9.17", "O 5.74 8.95 8.98", "O 0.76 8.79 8.94", "O 5.98 3.61 8.89", "Hf 4.25 7.53 8.50", "Hf 9.52 2.47 8.46", "Hf 9.37 7.52 8.46", "Hf 4.40 2.40 8.39", "Hf 2.04 4.90 8.15", "Hf 7.18 10.21 8.15", "Hf 7.18 4.99 8.08", "Hf 2.03 10.15 8.07"]}, "run_times": ["r²SCAN+rVV10 relaxation of the starting surface in our DFT code, with other functionals' single points, 2 runs (96 atoms): 621 to 896 s each on 16 vCPUs (AMD EPYC).", "r²SCAN+rVV10 relaxations of a gas in our DFT code, with other functionals' single points, 2 runs (2 to 3 atoms): 320 to 800 s each on 8 vCPUs (AMD EPYC).", "relaxations with the treatment undone, on the learned potential PET-MAD-S (1.6): 49 s on 16 vCPUs (AMD EPYC 9755).", "HSE06 single points in our DFT code, from r²SCAN+rVV10's states (96 atoms): 2,019 s on 32 vCPUs (Intel Xeon).", "basin hopping on the learned potentials PET-MAD-XS and PET-MAD-S (1.6), 3 runs (102 atoms): 803 to 1,551 s each on 16 vCPUs (AMD EPYC).", "r²SCAN+rVV10 relaxations of a coverage's candidates in our DFT code, with other functionals' single points, 2 runs (102 atoms): 865 to 6,701 s each on 16 vCPUs (Intel Xeon, Intel Xeon 6975P-C).", "relaxations with a learned potential, and not DFT, 2 runs (102 atoms): 2 s each on one shared H100.", "r²SCAN+rVV10 relaxations of the surfaces that products leave behind, in our DFT code, with other functionals' single points (99 atoms): 1,699 s on 16 vCPUs (AMD EPYC 9755).", "HSE06 single points in our DFT code, from r²SCAN+rVV10's states (102 atoms): 101 s on one H100."]}